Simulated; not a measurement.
{"title": "Selective deposition: Mo(CO)₆ [hexacarbonylmolybdenum] on a layer of the inhibitor tBuCOOH [pivalic acid] on amorphous Al₂O₃ with 7.2 OH per nm²", "layer": {"each_molecule_binds_by": "tBuCOOH + OH* → C₅H₉O₂* + H₂O", "molecules_in_the_full_cell": 4, "molecules_per_nm2": 3.6, "note": "The layer is taken as given here, whether or not it would form and last at a process's temperature."}, "notation": "A star marks what is bound to the surface, and an inhibitor's group is written as its formula in square brackets.", "series": [{"series": "Selective deposition: Mo(CO)₆ [hexacarbonylmolybdenum] on a layer of tBuCOOH [pivalic acid] on each surface", "what_changes": "the surface"}, {"series": "Selective deposition: each precursor on a layer of tBuCOOH [pivalic acid] on amorphous Al₂O₃ with 7.2 OH per nm²", "what_changes": "the precursor"}, {"series": "Selective deposition: Mo(CO)₆ [hexacarbonylmolybdenum] on a layer of each inhibitor on amorphous Al₂O₃ with 7.2 OH per nm²", "what_changes": "the inhibitor"}], "method": {"slab": "The slab was cut from a glass that the learned potential PET-MAD-S 1.6 quenched from the melt, and that r²SCAN+rVV10 relaxed to zero stress. Its lower part is held, and carries three split water molecules. That potential placed the water, and annealed the slab, and r²SCAN+rVV10 then chose among several forms. Learned potentials proposed the layer's packing. For this record DFT relaxed all but the 52 held atoms of the slab's 167 (Al₃₆C₂₀H₄₆O₆₅), in a periodic cell of 10.36 by 10.70 Å at 90° (1.11 nm²) that is 32.5 Å high. Those atoms and that height are the full layer's.", "dft": "Plane-wave PAW DFT, with a cutoff of 540 eV (around which the plane waves fade out), the Γ point alone, Gaussian smearing of 0.01 eV and a dipole correction. Each gas is one molecule in a box, at the same cutoff. Structures were converged on r²SCAN+rVV10's own forces, to 0.05 eV/Å, or at worst 0.1, unless a doubt says otherwise, by our optimiser, in which a learned potential only chooses the next point. Each energy is then a single point with a search for lower electronic states, magnetic ones included. The values in HSE06-D3(BJ), optB88-vdW, rev-vdW-DF2 and ωB97M-V are such single points on r²SCAN+rVV10's structures, and not those methods' own minima or saddles.", "search": "The structures were proposed by the potential PET-MAD (PET-MAD-S 1.6, learned from r²SCAN without spin), with D3(BJ) added. For binding, the whole precursor was dropped on the layer from up to 32 starts, and the lowest were briefly annealed with the layer. A reaction's own start counts as bound too, unless the potential's way in to it has a hump that would hinder it. A lower start behind such a hump is noted, or listed as a reaction if it binds by over 1.8 eV. Each search's energies count from the lowest, in DFT, of a few forms of the layer alone, among them any lower one that it had itself made. These reactions were searched, unless a note says otherwise: up to three sorts with the face itself, at the roomiest places that the layer leaves, and the likeliest of a few sorts of attack on the inhibitor. For each, the precursor was lowered into the layer from up to 32 starts, held with its bonds half made, and annealed. The lowest structures were climbed to saddles, or scanned along those bonds. Where the top was low, the precursor was also drawn back out by stages, to look for a higher point on its way in. DFT then converged the best path's top and its products, but didn't follow the path between them. A saddle has a negative curvature in DFT along the reacting bonds, and may have soft unstable motions besides. Where none was reached, the top is a structure that springs held, without the springs' energy, which can lie above or below the true saddle. Where the way in has a top too, the values are for the one whose free energy at 500 K is estimated to be higher, and each rate takes whichever is higher by its own method and temperature. One search or more was repeated with springs that keep the face's reacting atoms or the attacked inhibitor in place, as its first path had strayed. That can also bar a real path, such as one that pulls an atom out of the face. A second learned potential also annealed some of the best structures, and its structure is used where DFT found that clearly lower. A lower pose or path, or another reaction altogether, may exist.", "states": "All of these are r²SCAN+rVV10's, unless a key names another method. An atom's number is its place in the cell, and a bonded neighbour is any atom within about 1.3 times the sum of the covalent radii, which at a saddle can be a mere contact. Energies count from the surface before the step, with any arriving gas far away. A slab's gap and edges are those of the whole thin slab at its k-points, surface states and underside included, so they aren't the material's own. The dipole is the whole cell's, and is positive where its positive end is on top. The room above a site is the mean distance to the inhibitors' nearest heavy atom from points 1.5, 3 and 4.5 Å above it, each counted up to 6 Å. Positions are those of the precursor and the atoms that hold it, with the vacuum along +z.", "rates": "Rates are by transition-state theory, from each named method's energies on r²SCAN+rVV10's structures, with a value for each temperature. The spread is the range of the methods' logarithms. rev-vdW-DF2 and optB88-vdW are close kin, so their agreement shows little. Gases are ideal, with their translation, rigid rotation, symmetry number and spin. Estimated vibrations come from a rule of ours, which turns a gas's rigid motions into soft vibrations and is fitted to calculated ones, so their prefactors are only typical ones. On 919 calculated states, most of them outside that fit, it misses the free energy's thermal part by 12% on average (about 13-fold in a rate at 280 °C), and by far more with bulky ligands, so it's shifted to match a like calculated state where there is one. For a bulky precursor that is bonded or reacting on an insulator's layer, that shift instead comes from fits of ours to how tightly its structure is held, made on about 4,000 calculated states. With each face left out in turn, they miss those states' thermal part by 5% on average (about threefold in a rate at 250 °C). They're less sure in the most crowded states, and at a top that is no saddle. Every site is taken to cover 0.2 nm², to match the calculated one, to ignore its neighbours and to trap each molecule that strikes it while it's empty. Desorption follows from that by detailed balance. “At once” marks a constant over kT/h, about 10¹³ s⁻¹, where this theory fails and no spread is given. A reaction's rate is how fast an unreacted site is converted for good, if that were its only reaction. A product can fall back until its by-product leaves, or until a further step uses it up, which is assumed to take a second. Only the time that a site spends unreacted is counted, so a rate can exceed that step's. The rate includes the wait for a molecule, so it can't exceed the collisions, and methods that all reach that limit may still differ on the barrier. Tunnelling, other conformers and a weakly bound molecule's free gliding are left out, so the spread isn't the whole error. These are single steps on an ideal face, and not rates of growth."}, "known_errors": ["This method's transition states missed our check against measurements: r²SCAN+rVV10 put 18 of 19, mostly of small molecules on silicon and metals, lower against the gas than experiments do, and was off by 0.38 eV on average (76% of their mean size, or 3.7 decades in a rate at 250 °C), and rev-vdW-DF2 by 0.30 eV (59%). A second check judged r²SCAN+rVV10's mean errors by pass marks that we fixed beforehand. Its measurements are mostly of small molecules, and its desorptions mostly of weakly bound ones, near 200 K. The 55 free-energy barriers to desorption from metals were 22% off, mostly too high, which passes, but is no better than guessing one value for all (rev-vdW-DF2 was 30% off, mostly too low, and misses). Without Au and Ag r²SCAN+rVV10's error is 32%, which would miss. The 31 on bare oxides and graphite were 18% off, which passes (rev-vdW-DF2 was 29% off, and misses). The 20 prefactors of desorption were 1.5 decades off, mostly too high, which only just passes, but is no better than guessing one value for all. The 16 free-energy barriers to a first reaction on metals were 26% off, mostly too low, which misses (rev-vdW-DF2 was 26% off, mostly too low, and misses). The 14 free-energy barriers to a layer's decomposition on metals were 51% off, mostly too high, which misses, and is no better than guessing one value for all (rev-vdW-DF2 was 50% off, and misses). The worst was four times too high, in a perfect layer that left its fragments no free site, and 3 more layers gave no value. The 10 chances that a precursor reacts at a collision were 4.2 decades off, too high in 8, which misses, and is no better than guessing one value for all (rev-vdW-DF2 was 4.0 decades off, too high in 8, and misses). About half of those references are our estimates from the dose that saturates a face, whereas the calculation is for its best site. The 12 chances that H₂ or CH₄ reacts at a collision with a metal were 1.6 decades off, too high in 12, which passes (rev-vdW-DF2 was 1.0 decades off, too high in 10, and passes). The 43 full layers' densities were 27% off, which misses. On metals the outcome was right for 42 of 43 molecules that react on heating, and 18 of 27 that leave whole, which misses. Another 5 of its slowest cases hadn't ended. No rate was checked for a precursor of Mo, Ru or Hf, on a native oxide, or for any precursor on a layer.", "The layer is one packing in a small periodic cell, on an ideal slab, and a missing molecule repeats in every cell. A real layer has a range of gaps, and boundaries and dirt, and can spread aside to make room. A co-reactant can also change it, as by hydrolysing a silane's remaining ligands. So these numbers don't say whether a real film grows. No barrier in a layer has been checked against a measurement.", "Forty cases on layers were searched again, from another seed and with twice the effort. In r²SCAN+rVV10, 76 bound states moved by 0.06 eV on average (5% of the binding), and three were lower by 0.2 to 0.9 eV. 126 reactions' tops moved by 0.15 eV (13% of their mean distance from the gas's level): 12 were lower by 0.2 to 1.3 eV, and 14 higher by 0.2 to 1.0. So the fastest rate at 250 °C moved over a hundredfold on 17 of 75 faces. Both searches share their potentials and their rules for sites, and can miss the same path.", "Outside the rates, energies are electronic ones, extrapolated to no smearing, with no zero-point, thermal or entropy terms and no spin–orbit coupling. They hold for this slab and coverage, and the slab's size wasn't varied for this case.", "These are calculated steps on ideal slabs, and no forecast of whether or where a film grows, even where the methods agree. A rule that we built on such steps called 22 of 50 published cases of selective deposition rightly (44%), where always saying “no selectivity” gets 25.", "The Al₂O₃ slab isn't in its lowest form. The values here count from the slab as it was prepared, unless they say otherwise."], "doubts": ["This is one patch of 1.1 nm² of one glass, whose sites differ from each other and from other patches'."], "on_the_full_layer": {"the_layer_alone": {"room_above_the_roomiest_site_Å": 2.3, "gap_eV": {"r²SCAN+rVV10": 4.66, "HSE06-D3(BJ)": 5.72}, "band_edges_from_the_vacuum_eV": {"r²SCAN+rVV10": {"highest_filled": -6.0, "lowest_empty": -1.34}, "HSE06-D3(BJ)": {"highest_filled": -6.8, "lowest_empty": -1.08}}, "dipole_e_Å": 0.23}, "binding": {"value": {"quantity": "adsorption energy of the whole precursor, which is negative where it binds", "eV": {"r²SCAN+rVV10": -0.37, "HSE06-D3(BJ)": -0.4, "optB88-vdW": -0.5, "rev-vdW-DF2": -0.3, "ωB97M-V": -0.41}, "agreement": "The slab's 5 methods with dispersion agree on the sign, and span 0.20 eV, or 54% of r²SCAN+rVV10's value."}, "held_by": "no bond or hydrogen bond, going by distances", "shortest_distances_Å": {"its O to an inhibitor's H": 2.69}, "height_of_its_Mo_above_the_undisturbed_layer's_highest_heavy_atom_Å": 3.6, "bader_charge_of_the_bound_molecule_e": -0.02}, "reactions": [{"sort": "loss of its CO to the gas", "equation": "Mo(CO)₆ → Mo(CO)₅* + CO"}, {"sort": "an attack at a lone pair of the inhibitor's O", "equation": "[C₅H₉O₂]* + Mo(CO)₆ → [C₅H₉O₂]Mo(CO)₅* + CO", "outcome": "DFT converged a saddle, which in the learned potential leads from the whole precursor to the products. On the way in between the inhibitors, the potential found no hump that lay above both its own top of the reaction and a level 1.1 eV under the gas.", "values": [{"quantity": "energy of the saddle, from the layer and the gas apart", "eV": {"r²SCAN+rVV10": 1.41, "HSE06-D3(BJ)": 1.41, "optB88-vdW": 1.23, "rev-vdW-DF2": 1.55, "ωB97M-V": 1.19}, "agreement": "The slab's 5 methods with dispersion agree on the sign, and span 0.36 eV, or 26% of r²SCAN+rVV10's value."}, {"quantity": "barrier, from the bound precursor to the saddle", "eV": {"r²SCAN+rVV10": 1.78, "HSE06-D3(BJ)": 1.81, "optB88-vdW": 1.73, "rev-vdW-DF2": 1.86, "ωB97M-V": 1.6}, "agreement": "The slab's 5 methods with dispersion span 0.26 eV, or 15% of r²SCAN+rVV10's value."}, {"quantity": "reaction energy with all the products on the surface, from the layer and the gas apart", "eV": {"r²SCAN+rVV10": 1.0, "HSE06-D3(BJ)": 1.05, "optB88-vdW": 0.84, "rev-vdW-DF2": 1.19, "ωB97M-V": 0.74}, "agreement": "The slab's 5 methods with dispersion agree on the sign, and span 0.45 eV, or 45% of r²SCAN+rVV10's value."}, {"quantity": "reaction energy with its last product in the gas, from the layer and the gas apart", "eV": {"r²SCAN+rVV10": 1.16, "HSE06-D3(BJ)": 1.21, "optB88-vdW": 1.05, "rev-vdW-DF2": 1.33, "ωB97M-V": 0.91}, "agreement": "The slab's 5 methods with dispersion agree on the sign, and span 0.42 eV, or 36% of r²SCAN+rVV10's value."}], "states": [{"state": "the reaction's top", "energy_eV": 1.41, "lengths_Å": {"Mo168–O126": 3.26, "Mo168–C169": 3.15}, "height_of_its_Mo_above_the_undisturbed_layer's_highest_heavy_atom_Å": 2.4, "other_changes_among_the_surface's_own_bonds": "O78–H102 formed, and O69–H102 parted", "bonded_neighbours_Å": {"O126": "C124 1.23", "Mo168": "C177 1.93, C173 2.03, C171 2.05, C175 2.05, C179 2.05", "C169": "O170 1.13"}, "bader_charges_e": {"O126": -1.26, "Mo168": 1.42, "C169": 1.16}, "gap_eV": {"r²SCAN+rVV10": 2.52, "HSE06-D3(BJ)": 3.26}, "dipole_e_Å": -0.55}, {"state": "the products on the surface", "energy_eV": 1.0, "lengths_Å": {"Mo168–O126": 2.39, "Mo168–C169": 4.83}, "height_of_its_Mo_above_the_undisturbed_layer's_highest_heavy_atom_Å": 1.7, "other_changes_among_the_surface's_own_bonds": "O78–H102 formed, and O69–H102 parted", "bonded_neighbours_Å": {"O126": "C124 1.24, Mo168 2.39", "Mo168": "C177 1.95, C173 2.03, C175 2.04, C179 2.04, C171 2.05, O126 2.39", "C169": "O170 1.13"}, "bader_charges_e": {"O126": -1.28, "Mo168": 1.49, "C169": 1.21}, "gap_eV": {"r²SCAN+rVV10": 2.77, "HSE06-D3(BJ)": 3.52}, "dipole_e_Å": -0.79}, {"state": "the surface without what leaves", "energy_eV": 1.16, "lengths_Å": {"Mo168–O126": 2.4}, "height_of_its_Mo_above_the_undisturbed_layer's_highest_heavy_atom_Å": 1.7, "other_changes_among_the_surface's_own_bonds": "O78–H102 formed, and O69–H102 parted", "bonded_neighbours_Å": {"O126": "C124 1.24, Mo168 2.40", "Mo168": "C177 1.95, C173 2.03, C175 2.04, C179 2.04, C171 2.05, O126 2.40"}, "bader_charges_e": {"O126": -1.28, "Mo168": 1.49}, "gap_eV": {"r²SCAN+rVV10": 2.78, "HSE06-D3(BJ)": 3.52}, "dipole_e_Å": -0.84}], "positions_Å": {"the reaction's top": "C124 3.17 8.21 18.10; O126 2.37 8.47 18.99; Mo168 1.94 8.35 22.23; C169 2.40 5.48 21.03; O170 2.74 4.55 21.57; C171 0.62 6.88 22.77; O172 -0.16 6.13 23.13; C173 0.32 9.43 21.62; O174 -0.63 10.04 21.42; C175 3.13 9.98 21.86; O176 3.74 10.94 21.76; C177 1.61 9.10 23.98; O178 1.42 9.55 25.02; C179 3.52 7.38 23.09; O180 4.39 6.89 23.66"}}], "rates": {"celsius": [150, 250, 350], "gas_pressure_Pa": 10, "log10_collisions_with_a_site_per_second": [4.2, 4.2, 4.1], "the_whole_molecule": {"vibrations": "estimated", "entropy_of_adsorption_J_per_mol_K_at_250_C_and_1_bar": -162, "desorption": {"log10_rate_constant_per_second": {"r²SCAN+rVV10": ["at once", "at once", "at once"], "rev-vdW-DF2": ["at once", "at once", "at once"], "optB88-vdW": [11.8, 12.7, "at once"], "HSE06-D3(BJ)": ["at once", "at once", "at once"], "ωB97M-V": [12.9, "at once", "at once"]}}, "log10_share_of_sites_taken_if_it_did_not_react": {"r²SCAN+rVV10": [-9.2, -9.8, -10.2], "rev-vdW-DF2": [-9.9, -10.4, -10.7], "optB88-vdW": [-7.6, -8.6, -9.2], "HSE06-D3(BJ)": [-8.8, -9.5, -10.0], "ωB97M-V": [-8.7, -9.4, -9.9], "spread": [2.3, 1.8, 1.5]}}, "reactions": [{"equation": "Mo(CO)₆ → Mo(CO)₅* + CO"}, {"equation": "[C₅H₉O₂]* + Mo(CO)₆ → [C₅H₉O₂]Mo(CO)₅* + CO, where the inhibitor's group is in square brackets", "vibrations": "estimated", "over_its_transition_state_from_the_bound_molecule": {"log10_prefactor_per_second_at_250_C": 12.6, "arrhenius_activation_energy_eV_at_250_C": {"r²SCAN+rVV10": 1.77, "rev-vdW-DF2": 1.84, "optB88-vdW": 1.72, "HSE06-D3(BJ)": 1.8, "ωB97M-V": 1.59}, "log10_rate_constant_per_second": {"r²SCAN+rVV10": [-8.5, -4.4, -1.7], "rev-vdW-DF2": [-9.3, -5.1, -2.3], "optB88-vdW": [-7.8, -3.9, -1.3], "HSE06-D3(BJ)": [-8.8, -4.7, -1.9], "ωB97M-V": [-6.3, -2.7, -0.2], "spread": [3.0, 2.4, 2.1]}}, "log10_reverse_rate_constant_per_second": {"r²SCAN+rVV10": [8.0, 8.9, 9.5], "rev-vdW-DF2": [8.6, 9.4, 9.9], "optB88-vdW": [8.2, 9.1, 9.7], "HSE06-D3(BJ)": [8.6, 9.4, 9.9], "ωB97M-V": [7.6, 8.5, 9.2], "spread": [1.0, 0.9, 0.7]}, "desorption_of_its_by_product": "at once", "log10_chance_that_a_colliding_molecule_reacts_before_it_leaves": {"r²SCAN+rVV10": [-21.8, -18.4, -16.0], "rev-vdW-DF2": [-23.4, -19.7, -17.1], "optB88-vdW": [-19.6, -16.6, -14.6], "HSE06-D3(BJ)": [-21.8, -18.4, -16.0], "ωB97M-V": [-19.1, -16.2, -14.2], "spread": [4.3, 3.5, 2.9]}, "log10_rate_per_site_per_second_if_it_were_the_only_reaction": {"r²SCAN+rVV10": [-17.6, -14.2, -11.9], "rev-vdW-DF2": [-19.2, -15.6, -13.0], "optB88-vdW": [-15.4, -12.5, -10.4], "HSE06-D3(BJ)": [-17.6, -14.2, -11.9], "ωB97M-V": [-14.9, -12.1, -10.1], "spread": [4.3, 3.5, 2.9]}}]}}, "on_the_layer_with_one_molecule_missing": {"the_layer_alone": {"room_above_the_roomiest_site_Å": 4.1, "gap_eV": {"r²SCAN+rVV10": 4.66, "HSE06-D3(BJ)": 5.72}, "band_edges_from_the_vacuum_eV": {"r²SCAN+rVV10": {"highest_filled": -6.09, "lowest_empty": -1.43}, "HSE06-D3(BJ)": {"highest_filled": -6.9, "lowest_empty": -1.19}}, "dipole_e_Å": 0.17}, "binding": {"value": {"quantity": "adsorption energy of the whole precursor, which is negative where it binds", "eV": {"r²SCAN+rVV10": -0.52, "HSE06-D3(BJ)": -0.59, "optB88-vdW": -0.7, "rev-vdW-DF2": -0.44, "ωB97M-V": -0.56}, "agreement": "The slab's 5 methods with dispersion agree on the sign, and span 0.26 eV, or 50% of r²SCAN+rVV10's value."}, "held_by": "no bond or hydrogen bond, going by distances", "shortest_distances_Å": {"its O to the face's H": 2.51}, "height_of_its_Mo_above_the_undisturbed_layer's_highest_heavy_atom_Å": 1.9, "bader_charge_of_the_bound_molecule_e": -0.02}, "reactions": [{"sort": "loss of its CO to the gas", "equation": "Mo(CO)₆ → Mo(CO)₅* + CO"}, {"sort": "an attack at a lone pair of the inhibitor's O", "equation": "[C₅H₉O₂]* + Mo(CO)₆ → [C₅H₉O₂]Mo(CO)₅* + CO", "outcome": "DFT converged a saddle, which in the learned potential leads from the whole precursor to the products. On the way in between the inhibitors, the potential found no hump that lay above both its own top of the reaction and a level 1.1 eV under the gas.", "values": [{"quantity": "energy of the saddle, from the layer and the gas apart", "eV": {"r²SCAN+rVV10": 1.1, "HSE06-D3(BJ)": 1.16, "optB88-vdW": 0.99, "rev-vdW-DF2": 1.4, "ωB97M-V": 0.92}, "agreement": "The slab's 5 methods with dispersion agree on the sign, and span 0.48 eV, or 44% of r²SCAN+rVV10's value."}, {"quantity": "barrier, from the bound precursor to the saddle", "eV": {"r²SCAN+rVV10": 1.62, "HSE06-D3(BJ)": 1.74, "optB88-vdW": 1.69, "rev-vdW-DF2": 1.84, "ωB97M-V": 1.49}, "agreement": "The slab's 5 methods with dispersion span 0.35 eV, or 22% of r²SCAN+rVV10's value."}, {"quantity": "reaction energy with all the products on the surface, from the layer and the gas apart", "eV": {"r²SCAN+rVV10": 0.6, "HSE06-D3(BJ)": 0.67, "optB88-vdW": 0.5, "rev-vdW-DF2": 0.87, "ωB97M-V": 0.47}, "agreement": "The slab's 5 methods with dispersion agree on the sign, and span 0.40 eV, or 67% of r²SCAN+rVV10's value."}, {"quantity": "reaction energy with its last product in the gas, from the layer and the gas apart", "eV": {"r²SCAN+rVV10": 1.02, "HSE06-D3(BJ)": 1.0, "optB88-vdW": 0.96, "rev-vdW-DF2": 1.23, "ωB97M-V": 0.82}, "agreement": "The slab's 5 methods with dispersion agree on the sign, and span 0.41 eV, or 40% of r²SCAN+rVV10's value."}], "states": [{"state": "the reaction's top", "energy_eV": 1.1, "lengths_Å": {"Mo154–O128": 2.68, "Mo154–C155": 2.91}, "height_of_its_Mo_above_the_undisturbed_layer's_highest_heavy_atom_Å": 0.8, "bonded_neighbours_Å": {"O128": "C126 1.24", "Mo154": "C165 1.93, C157 2.01, C159 2.03, C163 2.06, C161 2.07", "C155": "O156 1.14"}, "bader_charges_e": {"O128": -1.25, "Mo154": 1.47, "C155": 1.17}, "gap_eV": {"r²SCAN+rVV10": 2.57, "HSE06-D3(BJ)": 3.31}, "dipole_e_Å": -0.6}, {"state": "the products on the surface", "energy_eV": 0.6, "lengths_Å": {"Mo154–O128": 2.29, "Mo154–C155": 4.79}, "height_of_its_Mo_above_the_undisturbed_layer's_highest_heavy_atom_Å": 1.0, "bonded_neighbours_Å": {"O128": "C126 1.24, Mo154 2.29", "Mo154": "C165 1.95, C159 2.03, C157 2.04, C161 2.05, C163 2.05, O128 2.29", "C155": "O156 1.12, Al89 2.26"}, "bader_charges_e": {"O128": -1.28, "Mo154": 1.51, "C155": 1.14}, "gap_eV": {"r²SCAN+rVV10": 2.43, "HSE06-D3(BJ)": 3.38}, "dipole_e_Å": -0.72}, {"state": "the surface without what leaves", "energy_eV": 1.02, "lengths_Å": {"Mo154–O128": 2.28}, "height_of_its_Mo_above_the_undisturbed_layer's_highest_heavy_atom_Å": 0.9, "bonded_neighbours_Å": {"O128": "C126 1.24, Mo154 2.28", "Mo154": "C165 1.95, C159 2.04, C157 2.04, C161 2.05, C163 2.05, O128 2.28"}, "bader_charges_e": {"O128": -1.28, "Mo154": 1.51}, "gap_eV": {"r²SCAN+rVV10": 2.76, "HSE06-D3(BJ)": 3.46}, "dipole_e_Å": -0.83}], "positions_Å": {"the reaction's top": "C126 3.38 7.66 17.96; O128 4.44 7.82 18.58; Mo154 5.99 7.44 20.74; C155 6.08 5.88 18.29; O156 6.78 5.98 17.40; C157 7.25 8.71 19.83; O158 8.14 9.34 19.43; C159 7.58 6.19 20.59; O160 8.56 5.59 20.63; C161 4.59 8.90 21.20; O162 3.89 9.73 21.54; C163 5.04 5.95 21.79; O164 4.63 5.09 22.43; C165 6.86 7.93 22.39; O166 7.39 8.24 23.37"}}], "rates": {"celsius": [150, 250, 350], "gas_pressure_Pa": 10, "log10_collisions_with_a_site_per_second": [4.2, 4.2, 4.1], "the_whole_molecule": {"vibrations": "estimated", "entropy_of_adsorption_J_per_mol_K_at_250_C_and_1_bar": -162, "desorption": {"log10_prefactor_per_second_at_250_C": 16.4, "arrhenius_activation_energy_eV_at_250_C": {"r²SCAN+rVV10": 0.4, "optB88-vdW": 0.59, "HSE06-D3(BJ)": 0.47, "ωB97M-V": 0.45}, "log10_rate_constant_per_second": {"r²SCAN+rVV10": [11.6, 12.5, "at once"], "rev-vdW-DF2": [12.5, "at once", "at once"], "optB88-vdW": [9.4, 10.7, 11.6], "HSE06-D3(BJ)": [10.8, 11.9, 12.6], "ωB97M-V": [11.0, 12.1, 12.8], "spread": [3.1, null, null]}}, "log10_share_of_sites_taken_if_it_did_not_react": {"r²SCAN+rVV10": [-7.4, -8.4, -9.0], "rev-vdW-DF2": [-8.3, -9.1, -9.6], "optB88-vdW": [-5.2, -6.6, -7.5], "HSE06-D3(BJ)": [-6.6, -7.7, -8.5], "ωB97M-V": [-6.8, -7.9, -8.7], "spread": [3.1, 2.5, 2.1]}}, "reactions": [{"equation": "Mo(CO)₆ → Mo(CO)₅* + CO"}, {"equation": "[C₅H₉O₂]* + Mo(CO)₆ → [C₅H₉O₂]Mo(CO)₅* + CO, where the inhibitor's group is in square brackets", "vibrations": "estimated", "over_its_transition_state_from_the_bound_molecule": {"log10_prefactor_per_second_at_250_C": 12.0, "arrhenius_activation_energy_eV_at_250_C": {"r²SCAN+rVV10": 1.61, "rev-vdW-DF2": 1.83, "optB88-vdW": 1.68, "HSE06-D3(BJ)": 1.73, "ωB97M-V": 1.47}, "log10_rate_constant_per_second": {"r²SCAN+rVV10": [-7.2, -3.5, -1.0], "rev-vdW-DF2": [-9.8, -5.7, -2.8], "optB88-vdW": [-8.0, -4.2, -1.6], "HSE06-D3(BJ)": [-8.6, -4.7, -2.0], "ωB97M-V": [-5.6, -2.2, 0.1], "spread": [4.2, 3.5, 2.9]}}, "log10_reverse_rate_constant_per_second": {"r²SCAN+rVV10": [6.8, 7.9, 8.6], "rev-vdW-DF2": [6.4, 7.6, 8.4], "optB88-vdW": [6.9, 8.0, 8.7], "HSE06-D3(BJ)": [7.0, 8.1, 8.8], "ωB97M-V": [7.4, 8.4, 9.0], "spread": [1.0, 0.8, 0.6]}, "desorption_of_its_by_product": {"log10_prefactor_per_second_at_250_C": 15.1, "arrhenius_activation_energy_eV_at_250_C": {"r²SCAN+rVV10": 0.31, "rev-vdW-DF2": 0.26, "optB88-vdW": 0.36, "HSE06-D3(BJ)": 0.22, "ωB97M-V": 0.24}, "log10_rate_constant_per_second": {"r²SCAN+rVV10": [11.4, 12.1, 12.6], "rev-vdW-DF2": [12.0, 12.6, 13.0], "optB88-vdW": [10.8, 11.7, 12.2], "HSE06-D3(BJ)": [12.4, 13.0, "at once"], "ωB97M-V": [12.2, 12.8, "at once"], "spread": [1.6, 1.3, null]}}, "log10_chance_that_a_colliding_molecule_reacts_before_it_leaves": {"r²SCAN+rVV10": [-18.8, -16.1, -14.2], "rev-vdW-DF2": [-22.3, -18.9, -16.6], "optB88-vdW": [-17.4, -14.9, -13.2], "HSE06-D3(BJ)": [-19.4, -16.6, -14.6], "ωB97M-V": [-16.6, -14.3, -12.7], "spread": [5.7, 4.6, 3.9]}, "log10_rate_per_site_per_second_if_it_were_the_only_reaction": {"r²SCAN+rVV10": [-14.6, -11.9, -10.1], "rev-vdW-DF2": [-18.1, -14.8, -12.5], "optB88-vdW": [-13.2, -10.8, -9.1], "HSE06-D3(BJ)": [-15.2, -12.4, -10.5], "ωB97M-V": [-12.4, -10.2, -8.6], "spread": [5.7, 4.6, 3.9]}}]}}, "run_times": ["annealing of the layer with the learned potential PET-MAD and D3(BJ), 2 runs (153 to 167 atoms): 476 to 512 s each on 16 vCPUs (AMD EPYC).", "search for the precursor's poses on the layer with the learned potential PET-MAD and D3(BJ), 2 runs (166 to 180 atoms): 963 to 1,001 s each on 16 vCPUs (AMD EPYC).", "search for the precursor's reaction in the layer with the learned potential PET-MAD and D3(BJ), 5 runs (166 to 180 atoms): 1,878 to 3,809 s each on 16 vCPUs (AMD EPYC, Intel Xeon).", "r²SCAN+rVV10 relaxation of a molecule in the DFT code, with the learned potential PET-MAD choosing the steps, 2 runs (2 to 13 atoms): 14 to 85 s each on 8 vCPUs (AMD EPYC).", "r²SCAN+rVV10 single point of a molecule in the DFT code, with a search for lower electronic states, 2 runs (2 to 13 atoms): 18 to 46 s each on 8 vCPUs (AMD EPYC).", "r²SCAN+rVV10 relaxation, with the learned potential PET-MAD choosing the steps, 16 runs (153 to 180 atoms): 41 to 415 s each on 16 vCPUs (AMD EPYC, Intel Xeon).", "anneals by molecular dynamics, and relaxations with a learned potential, and not DFT, 5 runs (166 to 180 atoms): 112 to 176 s each on one shared H100.", "r²SCAN+rVV10 single point, with a search for lower electronic states, 14 runs (153 to 180 atoms): 49 to 297 s each on 16 vCPUs (AMD EPYC, Intel Xeon).", "r²SCAN+rVV10 held relaxation, with the learned potential PET-MAD choosing the steps (180 atoms): 148 s on 16 vCPUs (Intel Xeon).", "r²SCAN+rVV10 search for a saddle in the DFT code, with the learned potential PET-MAD choosing the steps, 4 runs (166 to 180 atoms): 122 to 638 s each on 16 vCPUs (AMD EPYC, Intel Xeon).", "rev-vdW-DF2 single point, with a search for lower electronic states, 2 runs (153 to 167 atoms): 41 to 77 s each on 16 vCPUs (AMD EPYC, Intel Xeon).", "optB88-vdW single point, with a search for lower electronic states, 2 runs (153 to 167 atoms): 44 to 65 s each on 16 vCPUs (AMD EPYC, Intel Xeon).", "HSE06-D3(BJ) single point, with a search for lower electronic states, 2 runs (153 to 167 atoms): 232 to 255 s each on 16 vCPUs (Intel Xeon).", "ωB97M-V single point, with a search for lower electronic states, 2 runs (153 to 167 atoms): 1,091 to 2,044 s each on 16 vCPUs (Intel Xeon).", "rev-vdW-DF2 single point of a molecule in the DFT code, with a search for lower electronic states, 2 runs (2 to 13 atoms): 12 to 25 s each on 8 vCPUs (AMD EPYC).", "optB88-vdW single point of a molecule in the DFT code, with a search for lower electronic states, 2 runs (2 to 13 atoms): 10 to 25 s each on 8 vCPUs (AMD EPYC).", "HSE06-D3(BJ) single point of a molecule in the DFT code, with a search for lower electronic states (13 atoms): 9 s on one H200.", "ωB97M-V single point of a molecule in the DFT code, with a search for lower electronic states (13 atoms): 17 s on one H200.", "HSE06-D3(BJ) single point of a molecule in the DFT code, with a search for lower electronic states (2 atoms): 11 s on 8 vCPUs (AMD EPYC).", "ωB97M-V single point of a molecule in the DFT code, with a search for lower electronic states (2 atoms): 28 s on 8 vCPUs (AMD EPYC).", "rev-vdW-DF2 single points on 5 structures in the DFT code, with a search for lower electronic states (180 atoms): 652 s on 16 vCPUs (Intel Xeon).", "optB88-vdW single points on 5 structures in the DFT code, with a search for lower electronic states (180 atoms): 619 s on 16 vCPUs (Intel Xeon).", "HSE06-D3(BJ) single points on 5 structures in the DFT code, with a search for lower electronic states (180 atoms): 936 s on 16 vCPUs (AMD EPYC).", "ωB97M-V single points on 5 structures in the DFT code, with a search for lower electronic states (180 atoms): 6,424 s on 16 vCPUs (Intel Xeon).", "rev-vdW-DF2 single points on 7 structures in the DFT code, with a search for lower electronic states (166 atoms): 932 s on 16 vCPUs (Intel Xeon).", "optB88-vdW single points on 7 structures in the DFT code, with a search for lower electronic states (166 atoms): 882 s on 16 vCPUs (Intel Xeon).", "HSE06-D3(BJ) single points on 7 structures in the DFT code, with a search for lower electronic states (166 atoms): 2,060 s on 16 vCPUs (Intel Xeon).", "ωB97M-V single points on 7 structures in the DFT code, with a search for lower electronic states (166 atoms): 7,346 s on 16 vCPUs (AMD EPYC)."]}